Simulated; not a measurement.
{"formula": "CsLi2I3", "space_group": "Cmcm", "property": "Bader charges", "method": {"name": "r²SCAN+rVV10, with Bader's analysis of the density", "program": "our DFT code", "known_error": "In our tests on over 100 crystals, our DFT code's and VASP's mean charges of an element differed by 0.01 e in the median, and by about 0.3 e at most, in perchlorates, where our DFT code's match a calculation with all the electrons."}, "notes": ["A Bader charge is not an oxidation state: in a salt it's usually smaller, and in an alloy it also counts how the atoms share the space.", "Our own script averages the atoms' charges, and gives any maximum of the density on a bond between two like atoms of a non-metal or metalloid to those atoms.", "The values leave out spin–orbit coupling.", "The remaining notes are on the crystal's structure and ground state.", "The gap of a halide in r²SCAN+rVV10 is typically 25 to 35% too narrow, by our tests.", "With spin–orbit coupling a gap in r²SCAN+rVV10 is usually too narrow, so it needn't be nearer the real one than the gap without."], "structure": {"cell": {"a": 10.74, "b": 13.062, "c": 6.429}, "sites": [["Cs", "4c", 0, 0.1761, 0.25], ["Li", "8e", 0.3419, 0, 0], ["I", "4c", 0, 0.6137, 0.25], ["I", "8g", 0.208, 0.8788, 0.25]], "relaxed_in": "r²SCAN+rVV10", "starting_structure": "a calculated one from the Alexandria database"}, "values": {"mean_charges_e": {"Cs": 0.85, "Li": 0.88, "I": -0.87}, "mean_basin_volumes_Å3": {"Cs": 43.0, "Li": 3.9, "I": 57.9}}, "ground_state": {"method": "r²SCAN+rVV10", "program": "our DFT code", "energy_above_hull_meV_per_atom": 4, "magnetic_order": "none"}, "run_times": {"this_property": ["Our DFT code, r²SCAN+rVV10 single point with Bader charges (12 atoms, 90 k-points): 41 s on 4 vCPUs (Intel Xeon)."]}}